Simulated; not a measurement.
{"formula": "SrNiAs", "space_group": "I4_1md", "property": "relaxed structure and formation energy", "method": {"name": "r²SCAN", "program": "dft", "known_error": "On compounds other than oxides and halides in our tests, it missed measured formation enthalpies by 0.06 eV per atom and volumes by 1.6% on average. Its competing phases and elements may have used any of our builds. Put on one zero, their energies agreed within 0.13 meV per atom in nine of ten, but about one magnetic run in fifty ended in another state."}, "notes": ["A learned potential took the relaxation's first steps, and DFT finished it. No distortion of lower symmetry was looked for, except any that an order of spins or orbitals brings, so the crystal may be unstable against one.", "The hull is built from a list of measured and predicted phases of these elements, in the same method. Most of those were relaxed by a learned potential and then loosely by DFT, which in a few left the potential's cell as it was.", "In our tests the cohesive energies of 22 transition metals missed by 0.4 eV per atom on average, and a compound carries its elements' errors in proportion.", "The states at the Fermi level are averaged over about 0.1 eV."], "structure": {"cell": {"a": 4.235, "c": 14.131}, "sites": [["Sr", "4a", 0, 0, 0], ["Ni", "4a", 0, 0, 0.4141], ["As", "4a", 0, 0, 0.5819]], "relaxed_in": "r²SCAN", "before_relaxation": {"source": "a calculated one from the Alexandria database", "space_group": "I4_1md", "cell": {"a": 4.26, "c": 14.263}, "sites": [["Sr", "4a", 0, 0, 0], ["Ni", "4a", 0, 0, 0.4147], ["As", "4a", 0, 0, 0.5821]]}}, "values": {"formation_energy_eV_per_atom": -0.843, "energy_above_hull_meV_per_atom": 42, "cohesive_energy_eV_per_atom": 3.95, "band_gap_eV": 0.0, "states_at_fermi_level_per_eV_per_atom": 0.59, "unenhanced_sommerfeld_coefficient_mJ_per_K2_per_mol_of_atoms": 1.38, "density_g_per_cm3": 5.8, "volume_Å3_per_atom": 21.12, "magnetic_order": "none", "dimensions_of_bonding": 3, "is_polar": true, "nearest_neighbours_Å": {"Ni–As": 2.37, "Sr–Ni": 3.14}, "neighbours": {"Sr": "6 Ni (2 at 3.14 and 4 at 3.23 Å) and 6 As (2 at 3.18 and 4 at 3.21 Å) [SrAs₆ trigonal prism]", "Ni": "3 As (1 at 2.37 and 2 at 2.42 Å) and 6 Sr (2 at 3.14 and 4 at 3.23 Å) [NiAs₃ trigonal plane]", "As": "3 Ni (1 at 2.37 and 2 at 2.42 Å) and 6 Sr (2 at 3.18 and 4 at 3.21 Å)"}, "lowest_mixture_of_other_formulas": [{"formula": "Sr4As3", "space_group": "Pbam", "share_of_atoms": 0.518, "formation_energy_eV_per_atom": -1.353, "structure_is_from": "the Materials Project"}, {"formula": "SrNi5As3", "space_group": "Cmcm", "share_of_atoms": 0.333, "formation_energy_eV_per_atom": -0.551, "structure_is_from": "the Materials Project"}, {"formula": "Ni", "share_of_atoms": 0.148}], "energy_above_that_mixture_meV_per_atom": 42}, "notes_on_the_results": {"notes": ["Through its 6 As, Sr shares faces with 2 Sr, edges with 6 Sr and 6 Ni, and corners with 12 Sr (Sr–As–Sr 135 to 138°) and 6 Ni. Through its 3 As, Ni shares edges with 6 Sr, and corners with 6 Sr and 6 Ni (Ni–As–Ni 119 to 122°).", "The formation energy is relative to fcc Sr (ferromagnetic in r²SCAN, unlike the real metal; the moments lower that metal by about 8 meV per Sr atom), ferromagnetic fcc Ni and black As (not its usual form).", "Another structure of this formula, one built by analogy with a form of SrPdAs, in space group P6_3/mmc, lies 32 meV per atom below the crystal. That structure has a formation energy of −0.875 eV per atom and 21.6 Å³ per atom, and is listed with 6 atoms in its primitive cell. On its own mesh of k-points, that structure's gap is zero in r²SCAN (a full calculation may find another magnetic order, and a gap that differs by about 1 eV).", "No lower state came from starting with parallel or opposed spins. The first, coarse run had moments, which died in the relaxation."]}, "run_times": {"relaxation_and_ground_state": ["The learned potential PET-OMat, first guess at the structure, which DFT may not use (6 atoms): 9 s on 4 vCPUs (AMD EPYC).", "r²SCAN single point, 8 runs (6 atoms): from 14 s (243 k-points, light settings) to 44 s (800 k-points) on 4 vCPUs (Intel Xeon), summing to 3.2 min.", "r²SCAN single point, 2 runs (spin-polarised, light settings): 14 s (12 atoms, 144 k-points) and 30 s (24 atoms, 72 k-points) on 16 vCPUs (AMD EPYC).", "r²SCAN relaxation, 2 runs (6 atoms, 288 k-points, spin-polarised, 5 steps): 14 to 16 s each on 16 vCPUs (Intel Xeon).", "r²SCAN single point with band energies (6 atoms, 400 k-points, bands at 172 k-points): 55 s on 4 vCPUs (Intel Xeon).", "Together these used 37 vCPU-minutes."]}}